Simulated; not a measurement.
{"formula": "Zn3AsI2Cl", "space_group": "Pm", "property": "band gap", "method": {"name": "HSE06, without phonons or spin–orbit coupling, but for the values that name the coupling", "program": "dft", "known_error": "In our tests on 150 semiconductors to which it gave 1 to 4 eV, HSE06 missed the measured gap by 0.3 eV on average, and was up to about 1 eV too narrow in ionic ones."}, "notes": ["The change that spin–orbit coupling makes to the gap is from HSE06 made self-consistent with it."], "structure": {"cell": {"a": 6.919, "b": 4.128, "c": 6.903, "beta": 89.83}, "sites": [["Zn", "1a", 0, 0, 0], ["Zn", "1a", 0.2763, 0, 0.5237], ["Zn", "1b", 0.4544, 0.5, 0.9561], ["As", "1a", 0.314, 0, 0.8635], ["I", "1a", 0.9335, 0, 0.3729], ["I", "1b", 0.4667, 0.5, 0.3601], ["Cl", "1b", 0.8115, 0.5, 0.903]], "relaxed_in": "r²SCAN+rVV10", "starting_structure": "a calculated one, made by putting other elements into a structure from the Materials Project or the Crystallography Open Database and relaxing it with the learned potential PET-OMat"}, "values": {"band_gap_eV": 2.1, "gap_type": "direct", "valence_top_at": "Γ", "conduction_bottom_at": "Γ", "least_direct_gap_eV": 2.1, "band_gap_with_spin_orbit_eV": 2.06, "least_direct_gap_with_spin_orbit_eV": 2.06}, "ground_state": {"method": "r²SCAN+rVV10", "program": "dft", "energy_above_hull_meV_per_atom": 29, "band_gap_eV": 1.54, "band_gap_with_spin_orbit_eV": 1.52, "magnetic_order": "none"}, "run_times": {"this_property": ["HSE06 single point with band energies (7 atoms, 54 k-points, bands at 3 k-points): 30 s on 16 vCPUs (Intel Xeon).", "HSE06 single point (7 atoms, 16 k-points): 17 s on 16 vCPUs (Intel Xeon).", "HSE06+SOC single point (7 atoms, 16 k-points): 66 s on 16 vCPUs (Intel Xeon).", "Together these used 30 vCPU-minutes."]}}